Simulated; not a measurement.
{"material": "amorphous Ge₁₂Se₆₄Te₂₄", "family": "infrared chalcogenide glasses", "design": {"base": "Se", "second": "Ge", "second_percent": 12, "third": "Te", "third_percent": 24, "fourth": null, "fourth_percent": 0}, "nominal_atomic_percent": {"Ge": 12.0, "Se": 64.0, "Te": 24.0}, "method": "A learned potential (a NEP) cooled 6 melts of about 100 atoms (starting temperature 1200 K) at 0.7 K/ps, under 0.3 GPa, and another, PET-MAD, annealed them. r²SCAN+rVV10 then relaxed each glass's atoms and volume at 0 K. The melts were cooled under a load, which was chosen to bring six trial glasses near their measured densities. So fast a quench leaves more disorder than a real glass has, and the composition may really crystallise or unmix. VASP then calculated the cells in r²SCAN+rVV10 at one k-point, without spin. A cell counts as relaxed if no force is over 0.15 eV/Å. A learned potential proposes how the ions follow a strain or a field, and directions in which it slides are pinned. That can leave one cell's modulus a fifth too high. The moduli are Voigt's averages, an upper bound. Neighbours are counted within 0.4 Å of the sum of their covalent radii but not across four-membered rings, and their means are over the atoms. The mean bond length averages each kind of bond's median. The formation energy is from the elements' crystals and molecules, whose runs had their own cutoff and k-meshes, with no correction. The electrons' responses are plain r²SCAN's. The spectrum is of independent electrons on a finer mesh, with the empty bands raised by HSE06's shift. Tauc's line is fitted where α is 100,000 to 400,000 per cm. The index is at 1550 nm, from that spectrum alone. The index leaves out the defects' absorption, below the Tauc gap or under 0.25 eV in r²SCAN. A nearly gapless cell's index can be a fifth from the others'.", "check_against_measurements": {"summary": "Against measurements on chalcogenide films and glasses, this method's mean error, and its root-mean-square error in a change, were: density 3% low and 4% (32 cases, and 1 with no value); Young's modulus 14% low and 20% (32 cases); index 7% high and 11% (18 cases); dielectric constant κ 4% high and 24% (8 cases, and 2 with no value); Tauc gap 22% low and 29% (27 cases). Over amorphous materials of all sorts, they were 1% high and 2% for 50 bond lengths, and 1% high and 13% for 53 coordination numbers. Between like materials the Tauc gap did no better than predicting no change. There were too few cases to judge dielectric constant κ. No formation energy or thermal conductivity was compared.", "properties": {"density": {"bar": "met", "least_change_taken_as_resolved": "10%"}, "Young's modulus": {"bar": "missed, with an error in a change of 20%, against a bar of 13% and 44% for predicting no change", "least_change_taken_as_resolved": "22%"}, "refractive index": {"bar": "missed, with an error in a change of 11%, against a bar of 3.5% and 22% for predicting no change", "least_change_taken_as_resolved": "13%"}, "mean bond length": {"bar": "missed, with an error in a change of 2.7% among films, against a bar of 2% and 22% for predicting no change", "least_change_taken_as_resolved": "4%"}, "mean coordination number": {"bar": "missed, with an error in a change of 13% (15% among films), against a bar of 10% and 69% for predicting no change", "least_change_taken_as_resolved": "17%"}}, "failed": {"Tauc gap, between like materials": "an error in a change of 29%, against a bar of 9% and 24% for predicting no change"}}, "remarks": ["Tauc's line is fitted to the cells' mean r²SCAN spectrum of independent electrons, raised by that much, where α is 100,000 to 400,000 cm⁻¹."], "density_g_per_cm3": {"mean": 4.687, "standard_error": 0.038, "cells": 6}, "youngs_modulus_gpa": {"mean": 15.72, "standard_error": 0.387, "cells": 6}, "refractive_index": {"mean": 3.054, "standard_error": 0.044, "cells": 4}, "static_dielectric_constant": {"mean": 13.634, "standard_error": 1.127, "cells": 3}, "tauc_gap_ev": {"mean": 1.105, "standard_error": 0.056, "cells": 4}, "mean_coordination": {"mean": 2.287, "standard_error": 0.013, "cells": 6}, "mean_bond_length_angstrom": {"mean": 2.473, "standard_error": 0.003, "cells": 6}, "formation_energy_ev_per_atom": {"mean": -0.008, "standard_error": 0.003, "cells": 6}, "reuss_lower_bound_on_youngs_modulus_gpa": 14.15, "neighbours": {"Ge": {"Se": {"number": 3.875, "median_distance_angstrom": 2.388}, "Te": {"number": 0.125, "median_distance_angstrom": 2.623}}, "Se": {"Ge": {"number": 0.727, "median_distance_angstrom": 2.388}, "Se": {"number": 0.661, "median_distance_angstrom": 2.361}, "Te": {"number": 0.604, "median_distance_angstrom": 2.579}}, "Te": {"Ge": {"number": 0.062, "median_distance_angstrom": 2.623}, "Se": {"number": 1.611, "median_distance_angstrom": 2.579}, "Te": {"number": 0.542, "median_distance_angstrom": 2.775}}}, "spectrum": {"note": "Near and below the gap it includes the defect states that so fast a quench leaves.", "photon_energy_ev": [0.1, 0.6, 1.1, 1.6, 2.1, 2.6, 3.1, 3.6, 4.1], "epsilon_2": [0.0, 4.042, 0.285, 2.895, 6.097, 8.35, 9.668, 9.371, 7.958]}, "notes_on_the_results": {"remarks": ["Cell 3 gave no response to a field. Its gap in r²SCAN is under 0.25 eV, which is too narrow for a finite field.", "HSE06's highest filled and lowest empty levels at Γ, which may be a defect's, lie 1.25, 1.20, 0.19, 1.32 eV apart in the cells. It puts the six levels on each side of the gap 0.46 eV further apart, on average, than r²SCAN does.", "The cells' own indices are 3.138, 3.065, 3.083, 2.927, and those cells' mean density is 4.649 g/cm³."]}, "run_times": ["melt and quench on a learned NEP in LAMMPS, and an anneal on PET-MAD-S 1.6, 6 runs (100 atoms): 1,161 to 1,332 s each on 4 vCPUs (AMD EPYC).", "r²SCAN+rVV10 relaxation in VASP, 6 runs (100 atoms): 588 to 2,701 s each on 16 vCPUs (AMD EPYC, Intel Xeon).", "r²SCAN response to a field in VASP, 3 runs (100 atoms): 1,121 to 2,025 s each on 16 vCPUs (AMD EPYC, Intel Xeon).", "r²SCAN+rVV10 force constants in VASP, 3 runs (100 atoms): 670 to 948 s each on 16 vCPUs (AMD EPYC, Intel Xeon).", "r²SCAN+rVV10 elastic constants in VASP, 6 runs (100 atoms): 980 to 1,938 s each on 16 vCPUs (AMD EPYC).", "HSE06 levels in VASP, 4 runs (100 atoms): 213 to 314 s each on 16 vCPUs (AMD EPYC, Intel Xeon).", "r²SCAN optical spectrum in VASP, 4 runs (100 atoms): 364 to 820 s each on 16 vCPUs (AMD EPYC, Intel Xeon).", "r²SCAN response to a field in VASP, with no result: 178 s on 16 vCPUs (AMD EPYC)."]}